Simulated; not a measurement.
{"formula": "SiCl2", "space_group": "Pnma", "property": "band gap under pressure", "method": {"name": "r²SCAN+rVV10, from cells of slightly less and more volume with the shape and atoms relaxed, at 0 K", "program": "dft", "known_error": "In our tests of r²SCAN on nine mostly stiff crystals without moments, the gap's dE/d ln V was on average 1.0 eV from the measured one and its dE/dP 7 meV per GPa, though a soft crystal's error per GPa can be many times that."}, "notes": ["Its molecules, chains or layers are only weakly bound to one another, so the modulus, and any slope per GPa, is rough.", "The remaining notes are on the crystal's structure and ground state.", "The gap of a halide in r²SCAN+rVV10 is typically 25 to 35% too narrow, by our tests."], "caution": "Some of these results are doubtful; see the notes after them.", "structure": {"cell": {"a": 6.49, "b": 3.954, "c": 12.7}, "sites": [["Si", "4c", 0.0947, 0.25, 0.0126], ["Cl", "4c", 0.202, 0.25, 0.1645], ["Cl", "4c", 0.3327, 0.25, 0.9065]], "relaxed_in": "r²SCAN+rVV10", "starting_structure": "a calculated one from the Materials Project"}, "values": {"gap_slope_with_pressure_meV_per_GPa": -106, "gap_slope_with_log_volume_eV": 1.1, "least_direct_gap_slope_with_log_volume_eV": 0.73, "hydrostatic_bulk_modulus_GPa": 10.3}, "ground_state": {"method": "r²SCAN+rVV10", "program": "dft", "energy_above_hull_meV_per_atom": 75, "band_gap_eV": 2.08, "magnetic_order": "none"}, "notes_on_the_results": {"notes": ["With 2% less and more volume (steps of 0.02 in ln V), and the shape and atoms relaxed, the pressure changes by +0.23 and −0.18 GPa, which is a bulk modulus of 10.3 GPa. Each 1% of volume changes a by 0.50%, b by 0.09% and c by 0.41%.", "The r²SCAN+rVV10 gap changes by −23 meV when squeezed and by +21 meV when stretched, so dE/d ln V is 1.10 eV and dE/dP is −106.2 meV per GPa.", "The least direct gap changes by −16 meV when squeezed and by +13 meV when stretched, so its dE/d ln V is 0.73 eV and its dE/dP is −71.0 meV per GPa.", "A slope of under 1 eV in the volume is within the method's error, so even its sign is unsure.", "The remaining notes are on the crystal's structure and ground state.", "The crystal's relaxation began in space group P2_12_12_1 with 12 atoms in the primitive cell, and ended within 0.03 Å of the higher symmetry of space group Pnma."]}, "run_times": {"this_property": ["r²SCAN+rVV10 relaxation in a fixed cell, 6 runs (12 atoms, 112 k-points): from 8 s (1 step) to 22 s (6 steps) on 16 vCPUs (AMD EPYC), summing to 90 s.", "r²SCAN+rVV10 single point with band energies, 3 runs (12 atoms, 30 k-points, bands at 23 k-points): 17 s each on 4 vCPUs (AMD EPYC), summing to 51 s.", "Together these used 27 vCPU-minutes."]}}